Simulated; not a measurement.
{"step": "SiClCH3* → CH3* + SiCl*", "face": "Ru(0001)", "about": "Part of a network of reactions for the thermal atomic layer deposition of Ru on itself. The slab was cut from the crystal at rev-vdW-DF2's lattice (a = 2.711, c = 4.276 Å), and is 6.4 Å thick, with its lowest 50% of atoms held. In rev-vdW-DF2's tests of this slab with Cl, CO and an adatom, a finer k-mesh than the energies' moved an energy of adsorption by up to 0.01 eV (0.5%), a wider cell (where the site was the same) by 0.01 eV (0.6%), and more held layers by 0.07 eV (3.3%), where the percentages are of those energies' mean size.", "method": "Plane-wave PAW DFT in our DFT code. rev-vdW-DF2 made the structures and vibrations, from starts that learned potentials proposed, and r²SCAN+rVV10, optB88-vdW and RPBE are single points on those structures. optB88-vdW is close kin to rev-vdW-DF2, so their agreement shows little, and RPBE has no dispersion, so it binds large fragments too weakly. A star marks what is adsorbed. Each fragment is alone in its cell on a clean face, where a film that grows is crowded and rough. Energies are electronic, with no zero-point energy unless they say so. The slab is Ru64, with its lowest 32 atoms held, in a cell of 1.02 nm² by 25 Å, with a dipole correction. Its k-mesh is 2×2 shifted for structures and 3×3 shifted for energies, which are extrapolated from a Gaussian smearing of 0.2 eV. Each energy had a search for lower electronic states. rev-vdW-DF2's also tested for a magnet, and the other methods have spin only where it found one. Wavenumbers are with the slab held still, so by the reduced mass the stretch of a bond to one of its atoms is too low, by up to about half where that atom is much the lighter. Reactants and products are each at their lowest found, and apart, from runs that aren't among those timed here. Atoms count as bonded within 1.22 times the sum of their covalent radii plus 0.1 Å, and hollows of different stacking aren't told apart.", "search": "The learned potential PET-MAD began 18 scans and 40 guesses with the bonds half made, and refined the lowest, which it also tried at 24 other places. Another learned potential climbed from 32 copies of the lowest tops. DFT tried 2 of the lowest paths, and a lower one may exist. Moves between sites and conformers are taken to be faster than the step. One calculator jumped between all these structures, which is the likely cause of any warning on its trajectory's energy.", "known_errors": ["Against 15 barriers of small molecules on Ru, Rh, Ir and NiAl, derived from measurements (three are those of functionals that match molecular beams, one of them RPBE), the mean absolute error was 0.41 eV (46% of the mean size) in rev-vdW-DF2, 0.50 (55%) in r²SCAN+rVV10, 0.35 (39%) in optB88-vdW and 0.16 (18%) in RPBE. On average rev-vdW-DF2 put the 7 from the gas 0.56 eV (77%) too low, the 5 splittings on the surface 0.29 eV (31%) too low and the 3 recombinations 0.28 eV (22%) too high. In rev-vdW-DF2, 29 differences between them of over 0.2 eV (0.87 on average) were 58% off, and 86% had the right sign. So rev-vdW-DF2 missed our pass mark (0.2 eV and 25%, with differences under 50% off and 85% right in sign). RPBE met it. Trends between faces are barely tested. No measured case had a halogen, a precursor or a large ligand, or was on Mo or a silicide.", "A random 162 steps were searched again on PET-MAD alone, about three times as hard and from another seed. In rev-vdW-DF2 its top was over 0.1 eV lower (about 14% of a typical barrier) in 24, and that much higher in 11. Only 10 of the lower ones were converged saddles that lead to the products, and those were at most 0.5 eV lower.", "As a test of the program alone, VASP made r²SCAN+rVV10 single points on the same structures for 1099 steps of smaller fragments without spin. Its barriers differed from our DFT code's by a mean 0.004 eV (0.6% of their mean size), and by at most 0.03."], "outcome": "The top is a saddle that was converged on DFT's forces, with a negative curvature along its mode. DFT relaxations from its two sides gave the structures before and after it. Those could stop at 0.05 eV/Å, so either may be a shelf and no true minimum.", "top_above_the_reactants_eV": {"rev-vdW-DF2": 0.69, "r²SCAN+rVV10": 0.68, "optB88-vdW": 0.73, "RPBE": 0.72, "range": "0.05 eV, 7% of their mean size (0.05 eV without RPBE)"}, "reaction_energy_eV": {"rev-vdW-DF2": -0.11, "r²SCAN+rVV10": -0.15, "optB88-vdW": 0.01, "RPBE": 0.03, "range": "0.18 eV, of values near zero (0.16 eV without RPBE)", "signs": "too near zero to tell"}, "rates": {"about": "By transition-state theory, at kT/h over the highest in free energy of the top and the two sides, with no tunnelling, diffusion or count of equivalent paths. Where two fragments meet, a constant is per site, and is to be multiplied by both coverages. The adsorbate's atoms vibrate harmonically on a rigid slab, with imaginary modes and those under 50 cm⁻¹ raised to that, which understates the entropy of what is loosely bound.", "°C": [200, 300, 400], "forward": {"rev-vdW-DF2_zero_point_change_to_the_top_eV": -0.04, "rev-vdW-DF2_prefactor_over_the_top_at_300_°C_per_s": "2.3e+12", "log10_rate_constant_per_s": {"rev-vdW-DF2": [5.4, 6.6, 7.5], "r²SCAN+rVV10": [5.5, 6.7, 7.6], "optB88-vdW": [5.0, 6.3, 7.2], "RPBE": [5.1, 6.3, 7.3], "range": [0.5, 0.4, 0.4], "range_without_RPBE": [0.5, 0.4, 0.4]}}, "backward": {"rev-vdW-DF2_zero_point_change_to_the_top_eV": 0.04, "rev-vdW-DF2_prefactor_over_the_top_at_300_°C_per_s": "7.7e+12", "log10_rate_constant_per_s": {"rev-vdW-DF2": [4.0, 5.6, 6.7], "r²SCAN+rVV10": [3.6, 5.2, 6.4], "optB88-vdW": [4.8, 6.2, 7.2], "RPBE": [5.1, 6.5, 7.4], "range": [1.5, 1.3, 1.0], "range_without_RPBE": [1.2, 1.0, 0.8]}}}, "in_rev-vdW-DF2": {"apart": {"SiClCH3*": "Si to 3 Ru; Cl to 1 Ru", "CH3*": "C to 3 Ru", "SiCl*": "Si to 3 Ru"}, "along_the_path": {"before": {"eV_against_the_top_on_the_structures_mesh": -0.31, "parting_C1–Si5_Å": 1.9, "bonded": "Si to 3 Ru"}, "top": {"eV_against_the_top_on_the_structures_mesh": 0.0, "parting_C1–Si5_Å": 2.3, "bonded": "C to 1 Ru; Si to 3 Ru"}, "after": {"eV_against_the_top_on_the_structures_mesh": -0.67, "parting_C1–Si5_Å": 3.33, "bonded": "C to 3 Ru; H to 1 Ru (×2); Si to 3 Ru"}}, "at_the_top": {"bonds_to_the_slab_Å": {"C1–Ru(s)": [2.29], "Si5–Ru(s)": [2.35, 2.35, 2.4]}, "own_bonds_Å": {"C1–H2": 1.11, "C1–H3": 1.1, "C1–H4": 1.1, "C1–Si5": 2.3, "Si5–Cl6": 2.07}, "bader_charge_e": 0.25, "bader_charges_e": {"C1": -0.4, "H2": 0.02, "H3": 0.04, "H4": 0.04, "Si5": 1.27, "Cl6": -0.72}, "work_function_eV": {"clean": 5.3, "with_it": 5.17}, "d_band_centre_of_the_bonded_atoms_when_clean_eV": -1.46, "largest_move_of_a_slab_atom_Å": 0.13, "wavenumbers_cm-1": "179i 43 75 114 174 210 231 258 363 534 592 729 1168 1368 1371 2793 2958 3030", "structure_Å": "C1 0.00 0.00 2.35; H2 -0.01 1.08 2.10; H3 0.90 -0.16 2.96; H4 -0.90 -0.17 2.95; Si5 0.01 -2.23 1.76; Cl6 0.03 -2.78 3.76; Ru(s) 0.01 -0.49 0.11; Ru(s) -1.43 -2.94 0.04; Ru(s) 1.45 -2.94 0.04"}}, "run_times": ["a search for a fragment's poses with the learned potential PET-MAD (70 atoms): 394 s on 16 vCPUs (Intel Xeon).", "a search for a step's saddles with the learned potential PET-MAD (70 atoms): 666 s on 16 vCPUs (AMD EPYC).", "rev-vdW-DF2 search for a saddle and its ends in our DFT code, with the learned potential PET-MAD choosing the steps (70 atoms): 1,175 s on 16 vCPUs (Intel Xeon).", "rev-vdW-DF2 relaxation of a slab in our DFT code (64 atoms): 29 s on 16 vCPUs (AMD EPYC).", "rev-vdW-DF2 single point on a slab in our DFT code, with a search for lower electronic states, 3 runs (64 to 70 atoms): 18 to 377 s each on 16 vCPUs (AMD EPYC).", "r²SCAN+rVV10 single point on a slab in our DFT code, with a search for lower electronic states, 2 runs (64 to 70 atoms): 115 to 158 s each on 16 vCPUs (AMD EPYC).", "optB88-vdW single point on a slab in our DFT code, with a search for lower electronic states, 2 runs (64 to 70 atoms): 35 to 127 s each on 16 vCPUs (AMD EPYC, Intel Xeon).", "RPBE single point on a slab in our DFT code, with a search for lower electronic states, 2 runs (64 to 70 atoms): 31 to 59 s each on 16 vCPUs (AMD EPYC).", "searches for saddles and their ends with a learned potential, and not DFT (70 atoms): 21 s on one shared H100.", "rev-vdW-DF2 force constants of an adsorbate by finite differences in our DFT code (70 atoms): 967 s on 16 vCPUs (AMD EPYC)."]}